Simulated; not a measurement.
{"formula": "IrGa3", "space_group": "Cmcm", "property": "optical response and colour of a metal", "method": {"name": "r²SCAN", "program": "dft", "known_error": "In our tests on 21 metals, its reflectance near 633 nm missed the measured one by 4 percentage points in the median, but by 19 to 28 in copper, TiN and AuAl₂, and in an earlier test by 38 in VN."}, "notes": ["The spectrum is that of independent particles, without local fields or spin–orbit coupling. The free electrons' damping isn't calculated, but taken as 0.1 eV. The transitions between bands are smeared by 0.1 eV, and their lifetimes, which would smooth peaks and dips, are left out.", "A reflectance is a flat surface's at normal incidence, and the colour is that of its mirror reflection in daylight. They and ε are means over polarisations. The film is free-standing and has that mean ε, and the sunlight is AM1.5G. The sphere is far smaller than the wavelength, and a value for a range is a mean over photon energy. The dip is the lowest clear local minimum from 390 to 750 nm, and its place is only rough.", "The lowest plasmon is taken as the first energy at which ε₁ rises through zero with an ε₂ under 2, or under 5 if that zero is sharp. The strongest peak of energy loss can lie far higher. Over 8 eV ε₁ often grazes zero, so the plasmon can be many eV wide, and another zero could have counted. Its energy hasn't been tested against measurement."], "caution": "The crystal's structure or ground state is in some doubt; see the notes after the results.", "values": {"unscreened_plasma_energy_of_free_electrons_eV": 4.38, "least_unscreened_plasma_energy_over_polarisations_eV": 3.37, "polarisation_of_plasmon_and_onset": "along c", "lowest_plasmon_eV": 16.26, "interband_onset_eV": null, "reflectance_percent": {"450 nm": 48, "550 nm": 50, "633 nm": 51, "650 nm": 52}, "permittivity_at_633_nm": {"ε1": 5.7, "ε2": 19}, "dip_in_reflectance": {"wavelength_nm": 490, "reflectance_percent": 46}, "interband_ε2": {"0.5 eV": 28, "0.75 eV": 30, "1 eV": 36, "1.25 eV": 28, "1.5 eV": 22, "2 eV": 19, "3 eV": 20, "5 eV": 12}, "colour_CIELAB": {"L*": 76, "a*": 3, "b*": 2, "C*": 3}, "sunlight_absorbed_by_an_opaque_piece_percent": 45, "daylight_through_a_10_nm_film_percent": 24, "width_of_hyperbolic_range_eV": 0.0, "absorption_of_a_small_sphere_in_water_um2_per_um3": {"400 to 700 nm": 12, "700 to 1350 nm": 4.8}, "mean_interband_ε2_from_800_to_2500_nm": 29}, "structure": {"cell": {"a": 3.582, "b": 8.849, "c": 8.109}, "sites": [["Ir", "4c", 0, 0.2249, 0.25], ["Ga", "4c", 0, 0.9403, 0.25], ["Ga", "8f", 0, 0.3593, 0.5405]], "relaxed_in": "r²SCAN", "starting_structure": "a calculated one from the Alexandria database"}, "ground_state": {"method": "r²SCAN", "program": "dft", "energy_above_hull_meV_per_atom": 21, "magnetic_order": "none"}, "notes_on_the_results": {"notes": ["The free electrons' plasma energy is 4.38 eV (4.8 along a, 3.4 along b and 4.9 along c). The plasmon is given for light polarised along c, where the crystal conducts best. That polarisation's ε₁ first rises through zero at 0.77 eV, but with an ε₂ of 32 that is too damped to count as a plasmon. The lowest zero that is sharp, or has little loss, is the plasmon at 16.26 eV.", "Up to 8 eV, the mean ε₂ of the transitions between bands has local peaks of 37 at 1.0 eV and 20 at 2.9 eV. For light polarised along c, the ε₂ of the transitions between bands is already over 1 at 0.3 eV, the lowest energy that is looked at, so no onset is given. A clear window, in which it stays under 1 just above the plasmon, is looked for only where the plasmon lies under 5 eV.", "At 633 nm, by axis, ε is 1.7 + 16i along a, 18 + 23i along b and −2.7 + 17i along c. Depending on the polarisation, it reflects 48% along a, 52% along b and 55% along c, a contrast of 6 points by the unrounded values.", "The absorption of a small sphere of it in water has no strong, clear peak between 0.5 and 5 eV, but rises to 45 μm² per μm³ by 5 eV. The sphere's plasmon needs ε₁ near −3.5 and a small ε₂.", "From 0.58 eV to 2.26 eV, ε₁ is negative for one polarisation and positive for another, and that is the widest of several such stretches. But to count as hyperbolic it has to be larger in size than ε₂ in both, and no such range is 0.05 eV wide. Within that stretch it comes nearest at 1.32 eV, where ε is −1.7 + 30i along a, 10 + 17i along b and −12 + 32i along c.", "The remaining notes are on the crystal's structure and ground state.", "Another structure of this formula, one built by analogy with a form of IrIn₃, in space group Pnma, lies 13 meV per atom below the crystal."]}, "run_times": {"this_property": ["r²SCAN single point with independent-particle optics (8 atoms, 450 k-points, 225-point k-mesh for the optics, 107 bands, k·p interpolation between the k-points): 1.7 min on 4 vCPUs (Intel Xeon)."]}}